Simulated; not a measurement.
{"formula": "SrCa2Ga2", "space_group": "C2/m", "property": "relaxed structure and formation energy", "method": {"name": "r²SCAN", "program": "dft", "known_error": "On alloys and other crystals with few anions or none in our tests, it missed measured formation enthalpies by 0.05 eV per atom and volumes by 1.5% on average. Its competing phases and elements may have used any of our builds. Put on one zero, their energies agreed within 0.13 meV per atom in nine of ten, but about one magnetic run in fifty ended in another state."}, "notes": ["A learned potential took the relaxation's first steps, and DFT finished it. No distortion of lower symmetry was looked for, except any that an order of spins or orbitals brings, so the crystal may be unstable against one.", "The hull is built from a list of measured and predicted phases of these elements, in the same method. Most of those were relaxed by a learned potential and then loosely by DFT, which in a few left the potential's cell as it was.", "The states at the Fermi level are averaged over about 0.1 eV.", "The formation energy is relative to fcc Sr (ferromagnetic in r²SCAN, unlike the real metal; the moments lower that metal by about 8 meV per Sr atom), fcc Ca and α-Ga.", "Our list of phases has no other structure of this formula, so none was compared."], "caution": "Some of these results are doubtful; see the notes after them.", "structure": {"cell": {"a": 12.057, "b": 4.423, "c": 6.121, "beta": 100.63}, "sites": [["Sr", "2a", 0, 0, 0], ["Ca", "4i", 0.3429, 0, 0.4053], ["Ga", "4i", 0.2724, 0, 0.8918]], "relaxed_in": "r²SCAN", "before_relaxation": {"source": "a calculated one from the Alexandria database", "space_group": "C2/m", "cell": {"a": 12.049, "b": 4.467, "c": 6.127, "beta": 101.04}, "sites": [["Sr", "2a", 0, 0, 0], ["Ca", "4i", 0.3441, 0, 0.4074], ["Ga", "4i", 0.2739, 0, 0.8897]]}}, "values": {"formation_energy_eV_per_atom": -0.38, "energy_above_hull_meV_per_atom": 68, "cohesive_energy_eV_per_atom": 2.71, "band_gap_eV": 0.0, "states_at_fermi_level_per_eV_per_atom": 0.56, "unenhanced_sommerfeld_coefficient_mJ_per_K2_per_mol_of_atoms": 1.32, "density_g_per_cm3": 3.18, "volume_Å3_per_atom": 32.08, "magnetic_order": "ferromagnetic", "kind_of_order_is_decided_in_this_method": false, "net_moment_μB_per_formula_unit": 0.25, "dimensions_of_bonding": 3, "is_polar": false, "nearest_neighbours_Å": {"Ga–Ga": 2.68, "Ca–Ga": 3.03, "Sr–Ga": 3.47}, "neighbours": {"Sr": "6 Ga (2 at 3.47 and 4 at 3.49 Å) and 10 Ca (4 at 4.05, 4 at 4.38 and 2 at 4.41 Å)", "Ca": "4 Ga (2 at 3.03, 1 at 3.10 and 1 at 3.24 Å), 3 Ca (2 at 3.49 and 1 at 3.75 Å) and 5 Sr (2 at 4.05, 2 at 4.38 and 1 at 4.41 Å)", "Ga": "2 Ga at 2.68 Å (111° apart), 4 Ca (2 at 3.03, 1 at 3.10 and 1 at 3.24 Å) and 3 Sr (1 at 3.47 and 2 at 3.49 Å)"}, "lowest_mixture_of_other_formulas": [{"formula": "Sr8Ga7", "space_group": "P2_13", "share_of_atoms": 0.375, "formation_energy_eV_per_atom": -0.481, "structure_is_from": "the Materials Project"}, {"formula": "Ca28Ga11", "space_group": "Imm2", "share_of_atoms": 0.361, "formation_energy_eV_per_atom": -0.362, "structure_is_from": "the Materials Project"}, {"formula": "Ca8Ga7", "space_group": "P2_13", "share_of_atoms": 0.264, "formation_energy_eV_per_atom": -0.519, "structure_is_by_analogy": true}], "energy_above_that_mixture_meV_per_atom": 68}, "notes_on_the_results": {"notes": ["The magnetic order is undecided, since no order with opposed spins was tried. DFT often gives a metal weak moments that the real one lacks, so this one's may not be real."]}, "run_times": {"relaxation_and_ground_state": ["The learned potential PET-MAD, first guess at the structure, which DFT may not use (5 atoms): 11 s on 4 vCPUs (Intel Xeon).", "r²SCAN single point, 5 runs (5 atoms): from 9 s (216 k-points, light settings) to 20 s (576 k-points) on 4 vCPUs (AMD EPYC), summing to 73 s.", "r²SCAN single point (5 atoms, 576 k-points, spin-polarised): 21 s on 16 vCPUs (AMD EPYC).", "r²SCAN relaxation (5 atoms, 240 k-points, spin-polarised, 7 steps): 17 s on 16 vCPUs (AMD EPYC).", "r²SCAN single point with band energies (5 atoms, 576 k-points, bands at 404 k-points, spin-polarised): 29 s on 16 vCPUs (AMD EPYC).", "Together these used 23 vCPU-minutes."]}}